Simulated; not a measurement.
{"formula": "Ba2YSbO6", "space_group": "Fm-3m", "property": "point defect", "of": {"defect": "La on Ba's site"}, "method": {"name": "HSE06 supercell at one k-point, with the atoms held where r²SCAN left them after a search in PBEsol, and corrected for its size", "program": "VASP 6.6.1, with our DFT code for the band gap and the permittivities, and pydefect 0.10.1 for the correction", "known_error": "Twenty donors' levels were 0.13 eV from measured ones on average, but the eight deeper than 0.1 eV were 0.3 off and the worst 1.2."}, "notes": ["Charges from +1 to −1 were calculated, in a supercell of 60 atoms whose images lie 10.3 Å apart. There, at one mean-value k-point, away from Γ, VASP relaxed eight defect structures with PBEsol, and then, with r²SCAN, the best at each charge that the defect held. A relaxation stops, often at its first step in the second functional, once it is predicted to gain under 4 meV more in the first or 8 meV in the second, and that gain is counted. One that runs out of steps may have up to 50 meV left. The size correction (after Kumagai and Oba) uses a static permittivity of 22.", "VASP then ran HSE06 on three of the defect's structures and on the perfect cell, with the atoms held. Those are the states that were stable in r²SCAN or might become so, and the hybrid hasn't tested any other charge. The valence-band top is the perfect cell's highest level, moved by r²SCAN's step from its k-point to the true top, and the gap of 5.7 eV is HSE06's by our DFT code. These values leave out spin–orbit coupling, which hardly changes the ground state's gap.", "This La has its usual valence at a charge of +1, so at −1 the last electrons may be trapped on the host's atoms beside it. Only the nearest neighbours are listed, so longer bonds may be left out.", "The remaining notes are on the crystal's structure and ground state.", "The gap in r²SCAN is typically 20 to 30% too narrow, by our tests."], "caution": "Some of these results are doubtful; see the notes after them.", "values": {"host_band_gap_eV": 5.72, "stable_charges": [1, -1], "transition_levels": [{"charges": "+1/-1", "above_valence_band_eV": 4.42, "below_conduction_band_eV": 1.3}]}, "structure": {"cell": {"a": 8.434}, "sites": [["Ba", "8c", 0.25, 0.25, 0.25], ["Y", "4a", 0, 0, 0], ["Sb", "4b", 0.5, 0.5, 0.5], ["O", "24e", 0.2639, 0, 0]], "relaxed_in": "r²SCAN", "starting_structure": "a calculated one from the Materials Project"}, "ground_state": {"method": "r²SCAN", "program": "our DFT code", "energy_above_hull_meV_per_atom": 0, "magnetic_order": "none"}, "notes_on_the_results": {"notes": ["As the Fermi level rises through the gap, the defect's charge goes from +1 to −1. (+1/−1) lies 4.42 eV above the valence-band top and 1.30 eV below the conduction-band bottom. It takes more than one electron at once (negative U), and there the charge 0 lies 0.51 eV higher.", "Counting from the valence-band top, the study from r²SCAN's energies, in the same gap, has (+1/−1) at 4.50 eV.", "At a charge of +1, it has 12 O at 2.80 to 2.94 Å, where Ba had 12 O at 2.98 Å. At a charge of −1, it has 9 O at 2.23 to 3.13 Å, where Ba had 12 O at 2.98 Å (of which 3 O are now 3.20 to 3.30 Å away), and one O atom has moved 0.9 Å towards the defect's site.", "Where La has a partly filled d or f shell, its levels are less sure, since its structures and spins are r²SCAN's, and a hybrid too can misplace such a shell. Not every starting structure settled in the search for a distortion that traps an electron at a charge of +1, so a lower state at a charge of 0 may have been missed.", "HSE06 often makes so wide a gap too narrow, by a few tenths of an eV or, in the widest, by over 2 eV, so levels may lie further from one edge or both than is given, and one just inside the true gap may be missed."]}, "run_times": {"this_property": ["Our DFT code, HSE06 single point with band energies (10 atoms, 4×4×4 k-mesh, bands at 1 k-point): 16 s on 16 vCPUs (AMD EPYC).", "Our DFT code, r²SCAN single point with band energies (10 atoms, 5×5×5 k-mesh, bands at 4 k-points): 8 s on 4 vCPUs (Intel Xeon).", "Our DFT code, r²SCAN DFPT Γ-point phonons, permittivity and Born charges with their ground state (10 atoms, 4×4×4 k-mesh, further k-points of its own for the field's response): 40 s on 4 vCPUs (AMD EPYC).", "pydefect, finite-size charge corrections, 17 runs: 2 to 3 s each on 4 vCPUs, summing to 38 s.", "Its runs, timed or not, include those on the perfect crystal, and the semilocal search for the defect's structures."]}}